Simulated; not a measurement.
{"formula": "Bi4Te3Se3", "space_group": "Cm", "property": "electronic permittivity and Born charges", "method": {"name": "HSE06 perturbation theory, with the ions held, on the structure from r²SCAN+rVV10", "program": "dft", "known_error": "In our tests of HSE06 on 19 crystals without moments, the electronic permittivity was typically 2% from the measured one, and at worst 35% too low."}, "notes": ["The structure's stability wasn't tested in HSE06.", "The remaining notes are on the crystal's structure and ground state.", "The ground state's two gaps alone don't show whether spin–orbit coupling has inverted the bands.", "Without spin–orbit coupling, the gap in r²SCAN+rVV10 of a compound of Pb, Bi or Po can be far wider than the real one, as it is in PbTe and Bi₂Te₃.", "With spin–orbit coupling a gap in r²SCAN+rVV10 is usually too narrow, unless the bands are inverted, so it needn't be nearer the real one than the gap without."], "caution": "Some of these results are doubtful; see the notes after them.", "values": {"electronic_permittivity": null, "refractive_index": null, "principal_refractive_indices": null, "birefringence": null, "reflectance_below_the_gap": null, "electronic_polarisability_Å3_per_formula_unit": null, "electronic_permittivity_tensor": null, "born_charges_e": null}, "structure": {"cell": {"a": 20.549, "b": 4.264, "c": 7.378, "beta": 96.98}, "sites": [["Bi", "2a", 0, 0, 0], ["Bi", "2a", 0.1828, 0, 0.3901], ["Bi", "2a", 0.4979, 0, 0.4997], ["Bi", "2a", 0.6821, 0, 0.8997], ["Te", "2a", 0.4124, 0, 0.8071], ["Te", "2a", 0.7687, 0, 0.5904], ["Te", "2a", 0.9117, 0, 0.3011], ["Se", "2a", 0.092, 0, 0.6976], ["Se", "2a", 0.2568, 0, 0.0873], ["Se", "2a", 0.5904, 0, 0.1982]], "relaxed_in": "r²SCAN+rVV10", "starting_structure": "a calculated one from the Alexandria database"}, "ground_state": {"method": "r²SCAN+rVV10", "program": "dft", "energy_above_hull_meV_per_atom": 1, "magnetic_order": "none"}, "notes_on_the_results": {"notes": ["The numbers that follow are only as calculated, and are too unsure to count as results. The response to a field didn't converge with the k-points of our usual mesh, and no finer one was run.", "Electronic permittivity ε∞, with the ions held: 19.16 along b, and from 11.87 to 18.38 in the plane of a and c, with a mean of 16.47. Well below the gap and above the vibrations, the mean gives a refractive index of 4.059, and the birefringence is 0.932. Light that passes straight through the layers has indices of 4.276 and 4.378, which differ by 0.102.", "Born charges in e, as means over directions, with their range over an element's sites: Bi +5.01 to +5.69, Te −2.89 to −2.44, Se −5.46 to −3.38.", "Where the gap without exact exchange is narrow or closed, as it is here, HSE06's electronic permittivity can be far off.", "Spin–orbit coupling more than halves the gap in r²SCAN+rVV10, so these values, which leave it out, may be far off."]}, "run_times": {"this_property": ["HSE06 single point (10 atoms, 30 k-points): 42 s on 16 vCPUs (Intel Xeon).", "HSE06 DFPT permittivity and Born charges with their ground state (10 atoms, 30 k-points): 15 min on 32 vCPUs (AMD EPYC).", "Together these used 8.4 vCPU-hours."]}}